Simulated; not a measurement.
{"formula": "Mg2CrNb2O8", "space_group": "C2/c", "property": "refractive index and optical absorption", "method": {"name": "r²SCAN+U by independent particles, moved to HSE06's gap, without excitons, local fields, phonons or spin–orbit coupling", "program": "dft", "known_error": "We have no test on magnets, and in our tests on 54 other crystals with direct gaps over 1.2 eV, it missed the refractive index measured below the gap by 3% on average."}, "notes": ["The onsets share the error of HSE06's gap. In our tests on 44 magnetic insulators of 3d metals, HSE06 missed the measured gap, mostly an edge of absorption, by 0.7 eV on average, and was usually too wide.", "Coordinates of k are in the reciprocal axes of the conventional cell.", "The remaining notes are on the crystal's structure and ground state.", "In our tests on oxides, the gap in r²SCAN with a U missed measured ones by 0.5 eV on average, and was about as often too wide as too narrow.", "r²SCAN+U can choose the wrong magnetic order, or give one to a crystal that really has none."], "caution": "Some of these results are doubtful; see the notes after them.", "structure": {"cell": {"a": 19.036, "b": 5.975, "c": 5.13, "beta": 90.6}, "sites": [["Mg", "8f", 0.2291, 0.1407, 0.2468], ["Cr", "4e", 0, 0.1491, 0.25], ["Nb", "8f", 0.1167, 0.3349, 0.7414], ["O", "8f", 0.0583, 0.1323, 0.5774], ["O", "8f", 0.0719, 0.3882, 0.0745], ["O", "8f", 0.1878, 0.3969, 0.4528], ["O", "8f", 0.1909, 0.1451, 0.8816]], "relaxed_in": "r²SCAN+U (U = 1 eV on Cr)", "starting_structure": "a calculated one from the Materials Project"}, "values": {"refractive_index_at_long_wavelengths": 2.27, "electronic_permittivity": 5.17, "refractive_index_at_589_nm": 2.93, "refractive_index_at_589_nm_by_polarisation": {"at 28° from c": 2.34, "at 28° from a": 2.83, "along b": 3.51}, "birefringence_at_long_wavelengths": 0.093, "birefringence_at_589_nm": 1.168, "abbe_number": null, "onset_of_direct_absorption_at_1_per_μm_eV": 1.81, "onset_above_band_gap_eV": 0.05, "onset_of_direct_absorption_at_10_per_μm_eV": 2.16, "direct_absorption_at_589_nm_per_μm": 4.6, "efficiency_of_an_ideal_solar_cell_0.5_μm_thick_by_direct_absorption_percent": 25.6}, "ground_state": {"method": "r²SCAN+U", "program": "dft", "energy_above_hull_meV_per_atom": 61, "magnetic_order": "antiferromagnetic"}, "notes_on_the_results": {"notes": ["Every transition is moved up by 1.02 eV, which makes the least direct gap 1.79 eV, as in HSE06. The band gap in HSE06 is 1.76 eV, and without phonons nothing is absorbed between the two.", "The transition across r²SCAN+U's least direct gap, at the zone-boundary point k = (1, 0, 0), is weak: its Kane energy 2|p|²/m is 0.02 eV, as a mean over polarisations. No transition at that point up to 3.0 eV higher has a mean Kane energy of 1 eV.", "The polarisations' onsets lie close together: their spread, from where one reaches 1 per μm to where all do, is 0.04 eV.", "Up to 9 eV, the mean ε₂, smoothed by 0.1 eV, has peaks of 4.0 at 2.3 eV, 3.1 at 2.8 eV, 1.1 at 4.6 eV and 5.3 at 6.9 eV.", "Light of 589 nm lies above the direct gap, so the index there is the real part of a complex one, which we haven't tested and which can change fast with the wavelength. The mean index doesn't rise from 656 nm to 486, where it is 2.61 and 1.93, so it has no Abbe number.", "Sunlight (AM1.5G) offers 20.8 mA/cm² above the band gap of 1.76 eV, of which a film 500 nm thick on a mirror, with no reflection at its front, absorbs 19.1. With only the radiative loss of a perfect absorber with that gap, a film's efficiency would be 25.6%. That is as uncertain as the absorption near the edge.", "The shift exceeds the gap that it corrects, so the strength of the absorption near the edge is uncertain. Where that absorption is strong, the index is uncertain too, even at long wavelengths. In a magnet one shift for all transitions is crude, and those within an ion's own shell, which colour many such crystals, are missing.", "The remaining notes are on the crystal's structure and ground state.", "The crystal's relaxation began in space group Cc with 26 atoms in the primitive cell, and ended within 0.03 Å of the higher symmetry of space group C2/c."]}, "run_times": {"this_property": ["HSE06 single point with band energies (26 atoms, 24 k-points, bands at 3 k-points, spin-polarised): 2.1 min on 16 vCPUs (AMD EPYC).", "r²SCAN+U single point with independent-particle optics, 2 runs (26 atoms, 128 k-points, spin-polarised): 2.1 min (1 k-point for the optics, 63 empty bands) and 44 min (98 empty bands, k·p interpolation between the k-points) on 16 vCPUs (AMD EPYC).", "Together these used 13 vCPU-hours."]}}